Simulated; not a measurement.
{"formula": "La2BiN", "space_group": "P4/nmm", "property": "Seebeck coefficient against doping and temperature", "of": {"carriers": "holes"}, "method": {"name": "Boltzmann equation at a constant relaxation time, on HSE06's bands with spin–orbit coupling, as our own script fitted them to its levels and r²SCAN's", "program": "The DFT code and BoltzTraP2 26.3.1", "known_error": "In our tests on five undoped semimetals at 300 K, it had the wrong sign in two, and missed the measured coefficients by 8 to 79 μV/K, while it gave another, Fe₂VAl, a false gap of about 1 eV. In later tests with the DFT code on ScAs and WSi₂, whose bands overlap by over 1 eV, it had the right signs, and missed their small coefficients by up to 7 μV/K. Our only test on a doped crystal whose bands overlap by over 0.1 eV in r²SCAN was Cu₃SbSe₄, which is really a semiconductor, and there it missed measured coefficients by up to 370 μV/K."}, "notes": ["BoltzTraP2 interpolated the bands from 407 k-points that symmetry leaves distinct, and misses further points near the edges by about 5 meV.", "Each mass is that of one parabolic band with as many holes and the same conductivity or Seebeck coefficient. Those are of the holes alone, and count the undoped crystal's own among them.", "The values without an axis are for grains of all orientations side by side.", "While one sign of carrier conducts, the coefficient depends on how the relaxation time changes with energy, and not on its length. The second set of values has scattering in proportion to the density of states, which in doped crystals missed measurements by more, nearly always falling short, and sometimes had the wrong sign. Among undoped semimetals it had the measured sign in CoSi, NbP, NbAs, TaAs and ScAs, but on r²SCAN's bands not in Fe₂VAl.", "Doping only moves the Fermi level in the static crystal's bands, which is crude at 10²¹ per cm³. Phonon drag and polarons are left out, and whether the crystal can be so doped or so heated isn't calculated."], "caution": "Some of these results are doubtful; see the notes after them.", "structure": {"origin_choice": 2, "cell": {"a": 4.81, "c": 9.498}, "sites": [["La", "2a", 0.75, 0.25, 0], ["La", "2c", 0.25, 0.25, 0.3269], ["Bi", "2c", 0.25, 0.25, 0.6995], ["N", "2c", 0.25, 0.25, 0.0884]], "relaxed_in": "r²SCAN+rVV10", "starting_structure": "a calculated one from the Materials Project"}, "values": {"net_doping_per_cm3": [1e+18, 1e+19, 1e+20, 1e+21], "seebeck_coefficient_microvolt_per_K": {"300 K": [-18, -17, -3, 40], "600 K": [-23, -21, 5, 64], "900 K": [-14, -11, 15, 82]}, "seebeck_coefficient_with_scattering_by_density_of_states_microvolt_per_K": {"300 K": [11, 11, 1, 37], "600 K": [0, 0, -2, 39], "900 K": [-9, -9, -4, 35]}, "seebeck_coefficient_by_axis_microvolt_per_K": {"a": {"300 K": [-40, -40, -28, 43], "600 K": [-54, -52, -25, 68], "900 K": [-47, -45, -16, 84]}, "c": {"300 K": [53, 53, 40, 33], "600 K": [74, 73, 69, 55], "900 K": [98, 98, 96, 76]}}, "conductivity_over_relaxation_time_1e18_per_ohm_m_s": {"300 K": [15, 15, 14, 53], "600 K": [17, 17, 16, 52], "900 K": [20, 20, 20, 50]}, "conductivity_over_relaxation_time_by_axis_1e18_per_ohm_m_s": {"a": {"300 K": [17, 17, 13, 57], "600 K": [19, 19, 16, 54], "900 K": [23, 23, 22, 52]}, "c": {"300 K": [10, 11, 15, 47], "600 K": [12, 12, 15, 47], "900 K": [14, 14, 16, 46]}}, "undoped_seebeck_coefficient_microvolt_per_K": {"300 K": -18, "600 K": -24, "900 K": -14}, "undoped_seebeck_coefficient_with_scattering_by_density_of_states_microvolt_per_K": {"300 K": 11, "600 K": 0, "900 K": -9}, "undoped_seebeck_coefficient_by_axis_microvolt_per_K": {"a": {"300 K": -40, "600 K": -54, "900 K": -47}, "c": {"300 K": 53, "600 K": 74, "900 K": 98}}, "undoped_conductivity_over_relaxation_time_1e18_per_ohm_m_s": {"300 K": 15, "600 K": 17, "900 K": 20}, "undoped_conductivity_over_relaxation_time_by_axis_1e18_per_ohm_m_s": {"a": {"300 K": 17, "600 K": 19, "900 K": 23}, "c": {"300 K": 10, "600 K": 12, "900 K": 14}}, "undoped_carriers_of_each_sign_per_cm3": {"300 K": 6.4e+19, "600 K": 9.3e+19, "900 K": 1.4e+20}, "fermi_level_below_the_valence_band_top_eV": {"300 K": [0.1, 0.11, 0.16, 0.43], "600 K": [0.11, 0.11, 0.16, 0.43], "900 K": [0.11, 0.12, 0.15, 0.42]}, "conductivity_mass_in_electron_masses": {"300 K": [0.23, 0.23, 0.3, 0.53], "600 K": [0.31, 0.31, 0.37, 0.54], "900 K": [0.39, 0.4, 0.43, 0.57]}, "seebeck_mass_in_electron_masses": {"300 K": [0.31, 0.31, 0.28, 1.3], "600 K": [0.39, 0.39, 0.44, 1.1], "900 K": [0.55, 0.56, 0.61, 1.0]}, "highest_power_factor_over_relaxation_time_1e10_W_per_m_K2_s": {"300 K": 10, "600 K": 24, "900 K": 34}, "doping_at_that_power_factor_per_cm3": {"300 K": 8e+20, "600 K": 8e+20, "900 K": 9e+20}, "seebeck_coefficient_at_that_power_factor_microvolt_per_K": {"300 K": 50, "600 K": 76, "900 K": 86}, "overlap_of_these_bands_eV": 0.19}, "ground_state": {"method": "r²SCAN+rVV10", "program": "dft", "energy_above_hull_meV_per_atom": 0, "magnetic_order": "none"}, "notes_on_the_results": {"notes": ["The bands are r²SCAN's, corrected by a fit to HSE06's own levels at 93 k-points. Near the edges the fit misses a point that is left out of it by about 20 meV, on average.", "The bands have an overlap of 0.19 eV, against an overlap of 0.20 eV in r²SCAN with spin–orbit coupling. A narrow gap or an overlap can change much with the method, and these results with it. HSE06 was made self-consistent on a thin k-mesh, which can widen a narrow gap by about 0.05 eV. HSE06 places f bands only roughly, so these results would be unreliable if the narrow f bands of La lay near a band edge, which this calculation doesn't tell.", "Within 0.3 eV of their top, the valence bands have maxima at a point near k = (0.05, 0.04, 0) (4 valleys) and at Z (one valley, 0.11 eV lower). Here k is in the reciprocal axes of the conventional cell. Near the valence band's top the fit misses one of HSE06's own levels by 37 meV, so a valley there may be only the fit's, and the holes' masses and coefficients may be well off. Near the conduction band's bottom the fit misses one of HSE06's own levels by 42 meV. Valleys with a barrier of under 15 meV between them count as one.", "If the real crystal has a gap, even HSE06 may leave it too narrow or closed, since the structure was relaxed without one, which can move the bonds that set it.", "The undoped crystal's own electrons and holes change the coefficient by 10 μV/K or more up to 10²⁰ per cm³ at 300 K, up to 10²⁰ at 600 K and up to 10²⁰ at 900 K, and the second set's often at heavier doping and lower temperature too. Those values, of which some even have their sign reversed, hang on the overlap, and on giving electrons and holes the same relaxation time.", "The undoped values hang on the overlap, and the coefficient above all on the assumption that electrons and holes have the same relaxation time. At 300 K the two sets disagree even in its sign, so the bands alone don't settle it.", "The highest power factor is sought among the dopings of 10¹⁷ to 10²¹ per cm³ that give the coefficient the carriers' own sign, and leave the Fermi level within 0.5 eV of the overlap. At 300, 600 and 900 K its coefficient is under 100 μV/K in size, so the carriers' own conduction of heat would leave a poor thermoelectric.", "The remaining notes are on the crystal's structure and ground state.", "The ground state's bands, in r²SCAN+rVV10, touch or overlap only slightly, and that functional can close a real gap.", "Spin–orbit coupling takes the ground state's density of states at the Fermi level from 0.06 to 0.10 per eV per atom."]}, "run_times": {"this_property": ["r²SCAN single point, 2 runs (8 atoms): 9 s (75 k-points) and 12 s (400 k-points) on 4 vCPUs (AMD EPYC).", "r²SCAN single point with band energies, 2 runs (8 atoms, 192 k-points): 7 s (bands at 121 k-points) and 19 s (bands at 327 k-points) on 16 vCPUs (AMD EPYC).", "r²SCAN single point with band energies (8 atoms, 192 k-points, bands at 13 k-points): 14 s on 4 vCPUs (AMD EPYC).", "r²SCAN+SOC single point with band energies, 7 runs (8 atoms, 216 k-points): from 13 s (bands at 6 k-points) to 36 s (bands at 127 k-points) on 16 vCPUs (AMD EPYC), summing to 3.1 min.", "Gaussian-process model of a hybrid's correction to the bands, 5 runs: 2 to 3 s each on 4 vCPUs (AMD EPYC), summing to 11 s.", "HSE06+SOC single point with band energies, 4 runs (8 atoms, 18 k-points, light settings): from 98 s (bands at 20 k-points) to 2.1 min (bands at 27 k-points) on 16 vCPUs (AMD EPYC), summing to 7.4 min.", "BoltzTraP2, band interpolation and Boltzmann transport (8 atoms, 7 bands, 407 irreducible k-points): 10 s on 4 vCPUs (AMD EPYC).", "BoltzTraP2, band interpolation and search for valleys (8 atoms, 7 bands, 407 irreducible k-points): 12 s on 4 vCPUs (AMD EPYC).", "Together these used 3.0 vCPU-hours."]}}